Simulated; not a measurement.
{"formula": "BaNiO3", "space_group": "P6_3/mmc", "property": "point defect", "of": {"defect": "Cl on O's site"}, "method": {"name": "HSE06 supercell at one k-point, with the atoms held where r²SCAN left them after a search in PBEsol, and corrected for its size", "program": "VASP 6.6.1, with our DFT code for the band gap and the permittivities, and pydefect 0.10.1 for the correction", "known_error": "Twenty donors' levels were 0.13 eV from measured ones on average, but the eight deeper than 0.1 eV were 0.3 off and the worst 1.2."}, "notes": ["Charges from +1 to −1 were calculated, in a supercell of 60 atoms whose images lie 9.6 Å apart. There, at one mean-value k-point, away from Γ, VASP relaxed eleven defect structures with PBEsol, and then, with r²SCAN, the best at each charge that the defect held. A relaxation stops, often at its first step in the second functional, once it is predicted to gain under 4 meV more in the first or 8 meV in the second, and that gain is counted. One that runs out of steps may have up to 50 meV left. The size correction (after Kumagai and Oba) uses a static permittivity of 12 to 103 by axis.", "Each charge's spin was chosen at a k-point that splits degenerate levels, and in PBEsol unless another came close there, so a higher one may be the true one. Only the nearest neighbours are listed, so longer bonds may be left out. The host's Ni may turn high-spin beside a defect, which wasn't sought, so lower states may have been missed.", "In such a compound of Ni, HSE06's gap may be too wide as well as too narrow, and the levels' depths err with it.", "The remaining notes are on the crystal's structure and ground state.", "The gap in r²SCAN is typically 20 to 30% too narrow, by our tests."], "caution": "Some of these results are doubtful; see the notes after them.", "values": {"host_band_gap_eV": 3.25, "stable_charges": null, "transition_levels": [{"charges": "+1/-1", "above_valence_band_eV": null, "below_conduction_band_eV": null}]}, "structure": {"cell": {"a": 5.65, "c": 4.779}, "sites": [["Ba", "2c", "1/3", "2/3", 0.25], ["Ni", "2a", 0, 0, 0], ["O", "6h", 0.8533, 0.7066, 0.25]], "relaxed_in": "r²SCAN", "starting_structure": "a calculated one from the Materials Project"}, "ground_state": {"method": "r²SCAN", "program": "our DFT code", "energy_above_hull_meV_per_atom": 0, "magnetic_order": "none"}, "notes_on_the_results": {"notes": ["VASP then ran HSE06 on three of the defect's structures and on the perfect cell, with the atoms held. Those are the states that were stable in r²SCAN or might become so, and the hybrid hasn't tested any other charge. The valence-band top is the perfect cell's highest level, moved by r²SCAN's step from its k-point to the true top, and the gap of 3.3 eV is HSE06's by our DFT code.", "In a hybrid, at least one of this crystal's defects came out stable throughout the gap with its spin spread over many atoms. So the host's own atoms probably take moments in any cell that has spin, which then lies far too low beside those that were run without it. No charge or level here is settled.", "The study in r²SCAN has these doubts. At a charge of −1, but for the move of the conduction-band bottom to HSE06's, electrons are bound hardly more deeply than in the perfect crystal, if at all, and may lie on the host. So that charge isn't counted. Whether a charge more negative than 0 is stable isn't known, since that turns on an energy that this method can't give. The hybrid ran only on its structures, so a level beside a charge of −1 isn't settled here either.", "As the Fermi level rises through the gap, the defect's charge seems to go from +1 to −1. (+1/−1) isn't settled, and came out 1.49 eV above the valence-band top and 1.76 eV below the conduction-band bottom. It takes more than one electron at once (negative U), and there the charge 0 lies 0.11 eV higher.", "Counting from the valence-band top, the study from r²SCAN's energies, in the same gap, has (+1/0) at 1.97 eV; (0/−1) at 2.13 eV. Not all of that study's levels are settled.", "At a charge of +1, it has 2 Ni at 2.27 Å and 4 Ba at 2.99 to 3.03 Å, where O had 2 Ni at 1.87 Å and 4 Ba at 2.83 to 3.01 Å, and lies 0.4 Å off the site. At a charge of −1, with two unpaired electrons and 73% of the atoms' spin on two Ni, it has 2 Ni at 2.44 Å, 2 O at 2.72 Å and 4 Ba at 2.95 Å, where O had 2 Ni at 1.87 Å and 4 Ba at 2.83 to 3.01 Å, and lies 0.6 Å off the site.", "At a charge of 0, HSE06 leaves a force of 1.4 eV/Å, net of any in the perfect cell, on an atom of a localised state that misses being stable by 0.11 eV, so that state might gain up to some tenths of an eV by relaxing.", "The remaining notes are on the crystal's structure and ground state.", "The crystal's relaxation began in space group P6_3mc with 10 atoms in the primitive cell, and ended within 0.03 Å of the higher symmetry of space group P6_3/mmc."]}, "run_times": {"this_property": ["Our DFT code, r²SCAN single point (10 atoms, 80 k-points): 7 s on 4 vCPUs (AMD EPYC).", "Our DFT code, HSE06 single point with band energies (10 atoms, 80 k-points, bands at 2 k-points): 26 s on 16 vCPUs (AMD EPYC).", "Our DFT code, r²SCAN single point with band energies (10 atoms, 150 k-points, bands at 4 k-points): 11 s on 4 vCPUs (AMD EPYC).", "Our DFT code, r²SCAN DFPT Γ-point phonons, permittivity and Born charges with their ground state (10 atoms, 150 k-points, further k-points of its own for the field's response): 18 s on 16 vCPUs (AMD EPYC).", "Our DFT code, r²SCAN DFPT Γ-point phonons with their ground state (10 atoms, 576 k-points): 32 s on 16 vCPUs (AMD EPYC).", "pydefect, finite-size charge corrections, 12 runs: 2 to 3 s each on 4 vCPUs, summing to 34 s.", "Its runs, timed or not, include those on the perfect crystal, and the semilocal search for the defect's structures."]}}